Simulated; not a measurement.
{"formula": "Cs3CdGe2Br9", "space_group": "P-3m1", "property": "Bader charges", "method": {"name": "r²SCAN+rVV10, with Bader's analysis of the density", "program": "our DFT code", "known_error": "In our tests on over 100 crystals, our DFT code's and VASP's mean charges of an element differed by 0.01 e in the median, and by about 0.3 e at most, in perchlorates, where our DFT code's match a calculation with all the electrons."}, "notes": ["A Bader charge is not an oxidation state: in a salt it's usually smaller, and in an alloy it also counts how the atoms share the space.", "Our own script averages the atoms' charges, and gives any maximum of the density on a bond between two like atoms of a non-metal or metalloid to those atoms.", "The remaining notes are on the crystal's structure and ground state.", "The gap of a halide in r²SCAN+rVV10 is typically 25 to 35% too narrow, by our tests."], "values": {"mean_charges_e": {"Cs": 0.87, "Cd": 1.07, "Ge": 1.02, "Br": -0.63}, "mean_basin_volumes_Å3": {"Cs": 39.0, "Cd": 16.7, "Ge": 16.7, "Br": 36.9}}, "structure": {"cell": {"a": 7.78, "c": 9.528}, "sites": [["Cs", "1a", 0, 0, 0], ["Cs", "2d", "1/3", "2/3", 0.3359], ["Cd", "1b", 0, 0, 0.5], ["Ge", "2d", "1/3", "2/3", 0.8352], ["Br", "3e", 0.5, 0, 0], ["Br", "6i", 0.1665, 0.8335, 0.6669]], "relaxed_in": "r²SCAN+rVV10", "starting_structure": "a calculated one from the Alexandria database"}, "ground_state": {"method": "r²SCAN+rVV10", "program": "our DFT code", "energy_above_hull_meV_per_atom": 16, "magnetic_order": "none"}, "run_times": {"this_property": ["Our DFT code, r²SCAN+rVV10 single point with Bader charges (15 atoms, 100 k-points): 50 s on 4 vCPUs (Intel Xeon)."]}}